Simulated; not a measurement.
{"formula": "EuPdIn", "space_group": "Pnma", "property": "magnetic moments under pressure", "method": {"name": "r²SCAN, from cells of slightly less and more volume with the shape and atoms relaxed, at 0 K", "program": "dft", "known_error": "In our tests of r²SCAN on three strongly magnetic metals, the net moment's fall with pressure was within 12% of the measured one in two of them, but three times too small in YFe₂, and in 29 crystals whose d ln m/d ln V was 1 or more, another meta-GGA found no magnetic order in half, and typically differed by a factor of two in the rest."}, "notes": ["The remaining notes are on the crystal's structure and ground state.", "r²SCAN puts Eu's filled 4f levels too high, which narrows the gap of a compound of divalent Eu or closes it, and its volume can be 5% too small.", "r²SCAN can choose the wrong magnetic order in a metal."], "structure": {"cell": {"a": 7.431, "b": 4.494, "c": 8.498}, "sites": [["Eu", "4c", 0.0364, 0.25, 0.1789], ["Pd", "4c", 0.2693, 0.25, 0.8763], ["In", "4c", 0.1443, 0.25, 0.5629]], "relaxed_in": "r²SCAN", "starting_structure": "a calculated one from the Materials Project"}, "values": {"log_moment_slope_with_log_volume": 0.04, "hydrostatic_bulk_modulus_GPa": 66.2}, "ground_state": {"method": "r²SCAN", "program": "dft", "energy_above_hull_meV_per_atom": 0, "magnetic_order": "antiferromagnetic"}, "notes_on_the_results": {"notes": ["With 2% less and more volume (steps of 0.02 in ln V), and the shape and atoms relaxed, in the same magnetic order, the pressure changes by +1.39 and −1.26 GPa, which is a bulk modulus of 66.2 GPa. Each 1% of volume changes a by 0.46%, b by 0.26% and c by 0.28%.", "The integral of the spin density's size, which is 2.38 μB per atom, changes by −0.08% when squeezed and by +0.08% when stretched, so d ln m/d ln V is 0.04."]}, "run_times": {"this_property": ["r²SCAN relaxation in a fixed cell, 7 runs (24 atoms, 160 k-points, spin-polarised): from 90 s (1 step) to 3.4 min (3 steps) on 16 vCPUs (AMD EPYC), summing to 19 min."]}}